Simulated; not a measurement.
{"material": "amorphous Si₀.₈Al₀.₂O₁.₉ on GaN", "family": "amorphous insulators on GaN and silicon carbide", "design": {"channel": "GaN", "host": "Si", "guest": "Al", "share": 0.2, "nitrogen": 0}, "what": "one periodic stack of amorphous Si₀.₈Al₀.₂O₁.₉ and GaN(0001), with two interfaces", "formula": "Al8Ga120H18N120O85Si32", "method": "Quenched from the melt with the learned potential PET-MAD, and partly relaxed in r²SCAN with the channel's inner planes held. The barriers use this stack's line-up, HSE06 edges for the channel, and dielectric-dependent PBE0 edges for the vibrating glass. The channel is two mirrored halves, whose backs are capped with hydrogen and face each other across a gap.", "check_against_measurements": {"summary": "Barriers for holes were compared with 18 photoemission values from three groups, mostly of simple oxides on GaN. A change of insulator within one group's values was 0.63 eV off, against 1.03 eV for predicting no change, but among the metal oxides alone it was hardly better than predicting no change. Barriers for electrons failed the same check (1.6 eV off, no better than no change), and oxynitrides, the interface's own dipole and the other properties are unchecked.", "properties": {"barrier for holes": {"bar": "missed, with an error in a change of 0.63 eV, where 0.5 was allowed and predicting no change gives 1.03", "least_change_taken_as_resolved": "0.65 eV"}}, "failed": {"barrier for electrons": "an error in a change of 1.63 eV, against a bar of 0.50 and 1.60 for predicting no change"}}, "known_limit": "Against 12 measured cases on GaN and SiC, ten of this method's conduction edges were within about 0.8 eV, as often high as low. MgO's was about 3 eV too low, and that of an oxide of Al and Ti 1.5 eV too high. So a change in the barrier for electrons between insulators was no better than predicting none.", "caveats": ["By our own rule, a cell is partly crystallised if its cations' strongest Bragg peak is over half a perfect crystal's. Glassy ones have 0.15 to 0.4 of it, and some lie between.", "The hybrid's gaps of these glasses can miss those of real films by about 2 eV either way. Silica's is 9.9 eV against a measured 8.9 (Afanas'ev and Stesmans, 2000), and MgO's barriers on GaN are 2.3 eV for holes and 0.1 for electrons, against a measured 1.2 and 2.8 (Supardan and colleagues, 2019)."], "against_photoemission": "This very pair wasn't compared. In the check's SiO₂ on GaN, the barrier for holes is within 0.1 eV of the median of 2 series of measurements (whose values span 1.2 eV). This design may miss by another amount.", "quench_ps": 13.8, "partly_crystallised": false, "strongest_bragg_peak_of_the_cations": 0.225, "barriers_ev": {"electrons": 4.406, "holes": 1.417}, "r2scan_gap_at_one_k_point_ev": 1.224, "largest_force_left_ev_angstrom": 0.063, "structure_from_learned_potential": {"lattice_angstrom": [[9.567, 5.524, 0.0], [-9.567, 5.524, 0.0], [0.0, 0.0, 46.564]], "sites_fractional": [["Ga", 0.9907, 0.492, 0.6002], ["Ga", 0.1677, 0.8264, 0.6034], ["Ga", 0.9982, 0.9946, 0.6053], ["Ga", 0.1644, 0.3284, 0.5966], ["Ga", 0.3349, 0.6692, 0.6027], ["Ga", 0.349, 0.1609, 0.6041], ["Ga", 0.5024, 0.4997, 0.6015], ["Ga", 0.6611, 0.8291, 0.601], ["Ga", 0.5104, 0.0055, 0.6014], ["Ga", 0.6733, 0.3404, 0.5969], ["Ga", 0.8318, 0.67, 0.6008], ["Ga", 0.8194, 0.1537, 0.6051], ["N", 0.162, 0.6573, 0.5891], ["N", 0.3345, 0.9914, 0.5885], ["N", 0.1741, 0.1627, 0.5924], ["N", 0.3319, 0.4985, 0.5898], ["N", 0.4972, 0.8306, 0.587], ["N", 0.5008, 0.3322, 0.5883], ["N", 0.664, 0.6663, 0.5864], ["N", 0.8343, 0.9967, 0.5899], ["N", 0.6725, 0.1765, 0.5866], ["N", 0.8339, 0.5076, 0.5861], ["N", 0.0056, 0.8355, 0.5898], ["N", 0.996, 0.3244, 0.5882], ["Ga", 0.1666, 0.666, 0.547], ["Ga", 0.3334, 0.9982, 0.5469], ["Ga", 0.1675, 0.1639, 0.5472], ["Ga", 0.3346, 0.5019, 0.5465], ["Ga", 0.4999, 0.833, 0.5461], ["Ga", 0.4993, 0.3331, 0.5461], ["Ga", 0.6666, 0.6672, 0.5458], ["Ga", 0.8335, 0.9998, 0.5475], ["Ga", 0.6677, 0.1671, 0.5455], ["Ga", 0.8337, 0.5018, 0.545], ["Ga", 0.0012, 0.8339, 0.5474], ["Ga", 0.9979, 0.3318, 0.5462], ["N", 0.0, 0.5, 0.533], ["N", 0.1667, 0.8333, 0.533], ["N", 0.0, 0.0, 0.533], ["N", 0.1667, 0.3333, 0.533], ["N", 0.3333, 0.6667, 0.533], ["N", 0.3333, 0.1667, 0.533], ["N", 0.5, 0.5, 0.533], ["N", 0.6667, 0.8333, 0.533], ["N", 0.5, 0.0, 0.533], ["N", 0.6667, 0.3333, 0.533], ["N", 0.8333, 0.6667, 0.533], ["N", 0.8333, 0.1667, 0.533], ["Ga", 0.0, 0.5, 0.491], ["Ga", 0.1667, 0.8333, 0.491], ["Ga", 0.0, 0.0, 0.491], ["Ga", 0.1667, 0.3333, 0.491], ["Ga", 0.3333, 0.6667, 0.491], ["Ga", 0.3333, 0.1667, 0.491], ["Ga", 0.5, 0.5, 0.491], ["Ga", 0.6667, 0.8333, 0.491], ["Ga", 0.5, 0.0, 0.491], ["Ga", 0.6667, 0.3333, 0.491], ["Ga", 0.8333, 0.6667, 0.491], ["Ga", 0.8333, 0.1667, 0.491], ["N", 0.1667, 0.6667, 0.4773], ["N", 0.3333, 1.0, 0.4773], ["N", 0.1667, 0.1667, 0.4773], ["N", 0.3333, 0.5, 0.4773], ["N", 0.5, 0.8333, 0.4773], ["N", 0.5, 0.3333, 0.4773], ["N", 0.6667, 0.6667, 0.4773], ["N", 0.8333, 1.0, 0.4773], ["N", 0.6667, 0.1667, 0.4773], ["N", 0.8333, 0.5, 0.4773], ["N", 0.0, 0.8333, 0.4773], ["N", 1.0, 0.3333, 0.4773], ["Ga", 0.1667, 0.6667, 0.4352], ["Ga", 0.3333, 1.0, 0.4352], ["Ga", 0.1667, 0.1667, 0.4352], ["Ga", 0.3333, 0.5, 0.4352], ["Ga", 0.5, 0.8333, 0.4352], ["Ga", 0.5, 0.3333, 0.4352], ["Ga", 0.6667, 0.6667, 0.4352], ["Ga", 0.8333, 1.0, 0.4352], ["Ga", 0.6667, 0.1667, 0.4352], ["Ga", 0.8333, 0.5, 0.4352], ["Ga", 0.0, 0.8333, 0.4352], ["Ga", 1.0, 0.3333, 0.4352], ["N", 0.0, 0.5, 0.4215], ["N", 0.1667, 0.8333, 0.4215], ["N", 0.0, 0.0, 0.4215], ["N", 0.1667, 0.3333, 0.4215], ["N", 0.3333, 0.6667, 0.4215], ["N", 0.3333, 0.1667, 0.4215], ["N", 0.5, 0.5, 0.4215], ["N", 0.6667, 0.8333, 0.4215], ["N", 0.5, 0.0, 0.4215], ["N", 0.6667, 0.3333, 0.4215], ["N", 0.8333, 0.6667, 0.4215], ["N", 0.8333, 0.1667, 0.4215], ["Ga", 0.0, 0.5, 0.3795], ["Ga", 0.1667, 0.8333, 0.3795], ["Ga", 0.0, 0.0, 0.3795], ["Ga", 0.1667, 0.3333, 0.3795], ["Ga", 0.3333, 0.6667, 0.3795], ["Ga", 0.3333, 0.1667, 0.3795], ["Ga", 0.5, 0.5, 0.3795], ["Ga", 0.6667, 0.8333, 0.3795], ["Ga", 0.5, 0.0, 0.3795], ["Ga", 0.6667, 0.3333, 0.3795], ["Ga", 0.8333, 0.6667, 0.3795], ["Ga", 0.8333, 0.1667, 0.3795], ["N", 0.1667, 0.6667, 0.3657], ["N", 0.3333, 1.0, 0.3657], ["N", 0.1667, 0.1667, 0.3657], ["N", 0.3333, 0.5, 0.3657], ["N", 0.5, 0.8333, 0.3657], ["N", 0.5, 0.3333, 0.3657], ["N", 0.6667, 0.6667, 0.3657], ["N", 0.8333, 1.0, 0.3657], ["N", 0.6667, 0.1667, 0.3657], ["N", 0.8333, 0.5, 0.3657], ["N", 0.0, 0.8333, 0.3657], ["N", 1.0, 0.3333, 0.3657], ["H", 0.3333, 1.0, 0.3438], ["H", 0.1667, 0.1667, 0.3438], ["H", 0.3333, 0.5, 0.3438], ["H", 0.5, 0.8333, 0.3438], ["H", 0.6667, 0.6667, 0.3438], ["H", 0.6667, 0.1667, 0.3438], ["H", 0.8333, 0.5, 0.3438], ["H", 0.0, 0.8333, 0.3438], ["H", 1.0, 0.3333, 0.3438], ["Ga", 0.997, 0.4966, 0.0055], ["Ga", 0.1712, 0.831, 0.9984], ["Ga", 0.994, 0.995, 0.9985], ["Ga", 0.1637, 0.3331, 0.0001], ["Ga", 0.3352, 0.6659, 0.0014], ["Ga", 0.3295, 0.1643, 0.9971], ["Ga", 0.4988, 0.4996, 0.9981], ["Ga", 0.6672, 0.8297, 0.0009], ["Ga", 0.5047, 0.0053, 0.9957], ["Ga", 0.6654, 0.3288, 0.0002], ["Ga", 0.8333, 0.6633, 0.0034], ["Ga", 0.8301, 0.1638, 0.0019], ["N", 0.168, 0.6644, 0.0142], ["N", 0.3352, 0.0, 0.0119], ["N", 0.1617, 0.1636, 0.0123], ["N", 0.3328, 0.4985, 0.0138], ["N", 0.5014, 0.8358, 0.0126], ["N", 0.4987, 0.3327, 0.0117], ["N", 0.6647, 0.6635, 0.0145], ["N", 0.8295, 0.9966, 0.0143], ["N", 0.6646, 0.1653, 0.0143], ["N", 0.8288, 0.4938, 0.0165], ["N", 0.005, 0.8326, 0.013], ["N", 0.9977, 0.3296, 0.0162], ["Ga", 0.1677, 0.6676, 0.0563], ["Ga", 0.3345, 0.0007, 0.0543], ["Ga", 0.1661, 0.166, 0.0547], ["Ga", 0.3333, 0.4995, 0.0556], ["Ga", 0.5009, 0.8353, 0.0551], ["Ga", 0.4996, 0.3333, 0.0546], ["Ga", 0.6655, 0.6658, 0.0561], ["Ga", 0.8332, 0.9995, 0.0559], ["Ga", 0.6659, 0.1663, 0.0557], ["Ga", 0.8317, 0.4984, 0.0573], ["Ga", 0.0019, 0.8343, 0.0553], ["Ga", 0.9999, 0.332, 0.0569], ["N", 0.0, 0.5, 0.0695], ["N", 0.1667, 0.8333, 0.0695], ["N", 0.0, 0.0, 0.0695], ["N", 0.1667, 0.3333, 0.0695], ["N", 0.3333, 0.6667, 0.0695], ["N", 0.3333, 0.1667, 0.0695], ["N", 0.5, 0.5, 0.0695], ["N", 0.6667, 0.8333, 0.0695], ["N", 0.5, 0.0, 0.0695], ["N", 0.6667, 0.3333, 0.0695], ["N", 0.8333, 0.6667, 0.0695], ["N", 0.8333, 0.1667, 0.0695], ["Ga", 0.0, 0.5, 0.1116], ["Ga", 0.1667, 0.8333, 0.1116], ["Ga", 0.0, 0.0, 0.1116], ["Ga", 0.1667, 0.3333, 0.1116], ["Ga", 0.3333, 0.6667, 0.1116], ["Ga", 0.3333, 0.1667, 0.1116], ["Ga", 0.5, 0.5, 0.1116], ["Ga", 0.6667, 0.8333, 0.1116], ["Ga", 0.5, 0.0, 0.1116], ["Ga", 0.6667, 0.3333, 0.1116], ["Ga", 0.8333, 0.6667, 0.1116], ["Ga", 0.8333, 0.1667, 0.1116], ["N", 0.1667, 0.6667, 0.1253], ["N", 0.3333, 1.0, 0.1253], ["N", 0.1667, 0.1667, 0.1253], ["N", 0.3333, 0.5, 0.1253], ["N", 0.5, 0.8333, 0.1253], ["N", 0.5, 0.3333, 0.1253], ["N", 0.6667, 0.6667, 0.1253], ["N", 0.8333, 1.0, 0.1253], ["N", 0.6667, 0.1667, 0.1253], ["N", 0.8333, 0.5, 0.1253], ["N", 0.0, 0.8333, 0.1253], ["N", 1.0, 0.3333, 0.1253], ["Ga", 0.1667, 0.6667, 0.1673], ["Ga", 0.3333, 1.0, 0.1673], ["Ga", 0.1667, 0.1667, 0.1673], ["Ga", 0.3333, 0.5, 0.1673], ["Ga", 0.5, 0.8333, 0.1673], ["Ga", 0.5, 0.3333, 0.1673], ["Ga", 0.6667, 0.6667, 0.1673], ["Ga", 0.8333, 1.0, 0.1673], ["Ga", 0.6667, 0.1667, 0.1673], ["Ga", 0.8333, 0.5, 0.1673], ["Ga", 0.0, 0.8333, 0.1673], ["Ga", 1.0, 0.3333, 0.1673], ["N", 0.0, 0.5, 0.1811], ["N", 0.1667, 0.8333, 0.1811], ["N", 0.0, 0.0, 0.1811], ["N", 0.1667, 0.3333, 0.1811], ["N", 0.3333, 0.6667, 0.1811], ["N", 0.3333, 0.1667, 0.1811], ["N", 0.5, 0.5, 0.1811], ["N", 0.6667, 0.8333, 0.1811], ["N", 0.5, 0.0, 0.1811], ["N", 0.6667, 0.3333, 0.1811], ["N", 0.8333, 0.6667, 0.1811], ["N", 0.8333, 0.1667, 0.1811], ["Ga", 0.0, 0.5, 0.2231], ["Ga", 0.1667, 0.8333, 0.2231], ["Ga", 0.0, 0.0, 0.2231], ["Ga", 0.1667, 0.3333, 0.2231], ["Ga", 0.3333, 0.6667, 0.2231], ["Ga", 0.3333, 0.1667, 0.2231], ["Ga", 0.5, 0.5, 0.2231], ["Ga", 0.6667, 0.8333, 0.2231], ["Ga", 0.5, 0.0, 0.2231], ["Ga", 0.6667, 0.3333, 0.2231], ["Ga", 0.8333, 0.6667, 0.2231], ["Ga", 0.8333, 0.1667, 0.2231], ["N", 0.1667, 0.6667, 0.2369], ["N", 0.3333, 1.0, 0.2369], ["N", 0.1667, 0.1667, 0.2369], ["N", 0.3333, 0.5, 0.2369], ["N", 0.5, 0.8333, 0.2369], ["N", 0.5, 0.3333, 0.2369], ["N", 0.6667, 0.6667, 0.2369], ["N", 0.8333, 1.0, 0.2369], ["N", 0.6667, 0.1667, 0.2369], ["N", 0.8333, 0.5, 0.2369], ["N", 0.0, 0.8333, 0.2369], ["N", 1.0, 0.3333, 0.2369], ["H", 0.3333, 1.0, 0.2588], ["H", 0.1667, 0.1667, 0.2588], ["H", 0.3333, 0.5, 0.2588], ["H", 0.5, 0.8333, 0.2588], ["H", 0.6667, 0.6667, 0.2588], ["H", 0.6667, 0.1667, 0.2588], ["H", 0.8333, 0.5, 0.2588], ["H", 0.0, 0.8333, 0.2588], ["H", 1.0, 0.3333, 0.2588], ["Si", 0.4138, 0.0839, 0.6691], ["O", 0.7904, 0.2647, 0.6791], ["O", 0.2848, 0.6382, 0.8687], ["O", 0.7855, 0.8942, 0.742], ["Si", 0.2834, 0.7759, 0.6611], ["O", 0.4291, 0.9269, 0.8062], ["O", 0.7858, 0.6156, 0.8748], ["O", 0.1901, 0.4087, 0.8951], ["O", 0.8383, 0.77, 0.9195], ["O", 0.5436, 0.0396, 0.9581], ["O", 0.4601, 0.5548, 0.8123], ["Al", 0.01, 0.5132, 0.7622], ["O", 0.502, 0.8686, 0.8582], ["O", 0.4744, 0.5244, 0.9598], ["Si", 0.8111, 0.8748, 0.939], ["O", 0.7544, 0.1717, 0.7856], ["Al", 0.8411, 0.1001, 0.8995], ["O", 0.9244, 0.2041, 0.6426], ["Si", 0.9172, 0.0792, 0.6656], ["O", 0.8899, 0.418, 0.6334], ["O", 0.0575, 0.4937, 0.7284], ["O", 0.9755, 0.4075, 0.7908], ["O", 0.0266, 0.4918, 0.8712], ["Al", 0.414, 0.5185, 0.7319], ["O", 0.5045, 0.3569, 0.7954], ["Si", 0.8294, 0.493, 0.9511], ["O", 0.4445, 0.1452, 0.6363], ["O", 0.9826, 0.9972, 0.6454], ["O", 0.2879, 0.8971, 0.7562], ["O", 0.2981, 0.2665, 0.9075], ["Si", 0.3853, 0.4052, 0.7939], ["O", 0.6824, 0.6114, 0.7819], ["Si", 0.8103, 0.6539, 0.8416], ["O", 0.7538, 0.9554, 0.9205], ["Si", 0.5014, 0.6662, 0.9453], ["Si", 0.6698, 0.4662, 0.7931], ["O", 0.7354, 0.3975, 0.7717], ["O", 0.5218, 0.699, 0.7355], ["O", 0.2203, 0.6893, 0.69], ["Si", 0.0899, 0.4711, 0.901], ["O", 0.3446, 0.8342, 0.9101], ["O", 0.7357, 0.4507, 0.6991], ["O", 0.1809, 0.8092, 0.6424], ["Si", 0.6823, 0.5559, 0.7113], ["O", 0.7193, 0.726, 0.8324], ["O", 0.0717, 0.4363, 0.6733], ["Si", 0.6175, 0.6792, 0.8046], ["O", 0.0507, 0.7558, 0.8928], ["O", 0.9751, 0.1925, 0.815], ["O", 0.6573, 0.7854, 0.9598], ["Si", 0.8942, 0.8387, 0.7328], ["O", 0.3137, 0.1744, 0.9593], ["Al", 0.6028, 0.9132, 0.6587], ["O", 0.6337, 0.7814, 0.6412], ["O", 0.7215, 0.239, 0.7315], ["Si", 0.1321, 0.8031, 0.8296], ["O", 0.1654, 0.4358, 0.8311], ["Si", 0.1293, 0.8422, 0.769], ["Si", 0.2684, 0.7394, 0.9394], ["Si", 0.6602, 0.6488, 0.6519], ["O", 0.9763, 0.7647, 0.8378], ["O", 0.7125, 0.1781, 0.8995], ["O", 0.8194, 0.6162, 0.9661], ["O", 0.6959, 0.3371, 0.9583], ["Si", 0.1603, 0.2496, 0.8927], ["O", 0.285, 0.4958, 0.7072], ["Si", 0.6228, 0.8329, 0.7538], ["O", 0.2023, 0.8029, 0.9605], ["O", 0.8062, 0.6751, 0.6387], ["O", 0.272, 0.9028, 0.853], ["O", 0.857, 0.5322, 0.9181], ["Si", 0.1311, 0.2748, 0.8288], ["O", 0.6701, 0.6518, 0.6858], ["Si", 0.4414, 0.9652, 0.7715], ["O", 0.3769, 0.703, 0.9589], ["Si", 0.6917, 0.2888, 0.7013], ["O", 0.2487, 0.2772, 0.8083], ["O", 0.8526, 0.1916, 0.963], ["O", 0.4299, 0.9338, 0.6694], ["O", 0.8073, 0.6683, 0.7315], ["O", 0.7907, 0.0754, 0.8635], ["O", 0.9674, 0.8888, 0.7018], ["Al", 0.6141, 0.1746, 0.9329], ["O", 0.9336, 0.9503, 0.9619], ["Al", 0.0953, 0.022, 0.6828], ["O", 0.1472, 0.2111, 0.8586], ["O", 0.4947, 0.2076, 0.9171], ["Al", 0.223, 0.8838, 0.8928], ["O", 0.4955, 0.6887, 0.9119], ["O", 0.1425, 0.6634, 0.826], ["O", 0.1672, 0.9, 0.8019], ["Si", 0.4459, 0.9533, 0.8405], ["O", 0.3614, 0.7139, 0.6413], ["O", 0.0428, 0.6762, 0.7689], ["Si", 0.6785, 0.2309, 0.7649], ["O", 0.7605, 0.9923, 0.6771], ["O", 0.261, 0.0499, 0.6784], ["Al", 0.4288, 0.7561, 0.8868], ["Si", 0.1565, 0.5564, 0.8479], ["O", 0.6391, 0.0237, 0.6294], ["O", 0.0297, 0.8948, 0.7546], ["Si", 0.9835, 0.3356, 0.9527], ["Si", 0.1622, 0.5268, 0.7018], ["O", 0.8082, 0.2833, 0.8376], ["O", 0.6248, 0.8098, 0.7885], ["O", 0.5296, 0.4583, 0.7234], ["O", 0.3399, 0.433, 0.7635], ["O", 0.5124, 0.1337, 0.7687], ["Si", 0.338, 0.1653, 0.9253], ["O", 0.7589, 0.5118, 0.8229], ["O", 0.2319, 0.0134, 0.9126], ["O", 0.1353, 0.371, 0.963], ["O", 0.5535, 0.113, 0.85], ["O", 0.048, 0.1524, 0.6868], ["Si", 0.7131, 0.1653, 0.8623], ["Si", 0.9233, 0.3426, 0.6591], ["O", 0.9603, 0.4711, 0.965], ["O", 0.1575, 0.5947, 0.9246], ["O", 0.527, 0.5071, 0.6398], ["O", 0.5477, 0.9306, 0.7536], ["Si", 0.8892, 0.6772, 0.9019], ["Si", 0.8812, 0.265, 0.8084], ["O", 0.9588, 0.3466, 0.9189], ["O", 0.0125, 0.1428, 0.9065], ["O", 0.5322, 0.1859, 0.691]]}, "structure_after_r2scan": {"lattice_angstrom": [[9.567, 5.524, 0.0], [-9.567, 5.524, 0.0], [0.0, 0.0, 46.564]], "sites_fractional": [["Ga", 0.9936, 0.4956, 0.6006], ["Ga", 0.1691, 0.8285, 0.6037], ["Ga", 0.9979, 0.9957, 0.6056], ["Ga", 0.1636, 0.3297, 0.5973], ["Ga", 0.3328, 0.6692, 0.6028], ["Ga", 0.3476, 0.1607, 0.6041], ["Ga", 0.5017, 0.5021, 0.6022], ["Ga", 0.6604, 0.8309, 0.6021], ["Ga", 0.5118, 0.0108, 0.6027], ["Ga", 0.6704, 0.3407, 0.5969], ["Ga", 0.8312, 0.6714, 0.602], ["Ga", 0.8207, 0.1565, 0.606], ["N", 0.1624, 0.6604, 0.5886], ["N", 0.3353, 0.9933, 0.5883], ["N", 0.1735, 0.1638, 0.5922], ["N", 0.3315, 0.4993, 0.5896], ["N", 0.4973, 0.8339, 0.588], ["N", 0.499, 0.3338, 0.5886], ["N", 0.6638, 0.6685, 0.5869], ["N", 0.8339, 0.9984, 0.5903], ["N", 0.673, 0.1787, 0.5868], ["N", 0.8332, 0.508, 0.587], ["N", 0.0052, 0.8361, 0.5901], ["N", 0.9952, 0.326, 0.5884], ["Ga", 0.1666, 0.6666, 0.5469], ["Ga", 0.3336, 0.9982, 0.547], ["Ga", 0.1675, 0.1642, 0.5475], ["Ga", 0.3345, 0.5018, 0.5467], ["Ga", 0.5, 0.8336, 0.5469], ["Ga", 0.499, 0.3334, 0.5464], ["Ga", 0.6667, 0.6676, 0.5463], ["Ga", 0.8333, 0.9998, 0.5479], ["Ga", 0.6677, 0.1671, 0.5458], ["Ga", 0.8337, 0.5021, 0.5456], ["Ga", 0.0012, 0.8339, 0.5477], ["Ga", 0.9976, 0.3318, 0.5465], ["N", 0.0, 0.5, 0.533], ["N", 0.1667, 0.8333, 0.533], ["N", 0.0, 0.0, 0.533], ["N", 0.1667, 0.3333, 0.533], ["N", 0.3333, 0.6667, 0.533], ["N", 0.3333, 0.1667, 0.533], ["N", 0.5, 0.5, 0.533], ["N", 0.6667, 0.8333, 0.533], ["N", 0.5, 0.0, 0.533], ["N", 0.6667, 0.3333, 0.533], ["N", 0.8333, 0.6667, 0.533], ["N", 0.8333, 0.1667, 0.533], ["Ga", 0.0, 0.5, 0.491], ["Ga", 0.1667, 0.8333, 0.491], ["Ga", 0.0, 0.0, 0.491], ["Ga", 0.1667, 0.3333, 0.491], ["Ga", 0.3333, 0.6667, 0.491], ["Ga", 0.3333, 0.1667, 0.491], ["Ga", 0.5, 0.5, 0.491], ["Ga", 0.6667, 0.8333, 0.491], ["Ga", 0.5, 0.0, 0.491], ["Ga", 0.6667, 0.3333, 0.491], ["Ga", 0.8333, 0.6667, 0.491], ["Ga", 0.8333, 0.1667, 0.491], ["N", 0.1667, 0.6667, 0.4773], ["N", 0.3333, 1.0, 0.4773], ["N", 0.1667, 0.1667, 0.4773], ["N", 0.3333, 0.5, 0.4773], ["N", 0.5, 0.8333, 0.4773], ["N", 0.5, 0.3333, 0.4773], ["N", 0.6667, 0.6667, 0.4773], ["N", 0.8333, 1.0, 0.4773], ["N", 0.6667, 0.1667, 0.4773], ["N", 0.8333, 0.5, 0.4773], ["N", 0.0, 0.8333, 0.4773], ["N", 1.0, 0.3333, 0.4773], ["Ga", 0.1667, 0.6667, 0.4352], ["Ga", 0.3333, 1.0, 0.4352], ["Ga", 0.1667, 0.1667, 0.4352], ["Ga", 0.3333, 0.5, 0.4352], ["Ga", 0.5, 0.8333, 0.4352], ["Ga", 0.5, 0.3333, 0.4352], ["Ga", 0.6667, 0.6667, 0.4352], ["Ga", 0.8333, 1.0, 0.4352], ["Ga", 0.6667, 0.1667, 0.4352], ["Ga", 0.8333, 0.5, 0.4352], ["Ga", 0.0, 0.8333, 0.4352], ["Ga", 1.0, 0.3333, 0.4352], ["N", 0.0, 0.5, 0.4215], ["N", 0.1667, 0.8333, 0.4215], ["N", 0.0, 0.0, 0.4215], ["N", 0.1667, 0.3333, 0.4215], ["N", 0.3333, 0.6667, 0.4215], ["N", 0.3333, 0.1667, 0.4215], ["N", 0.5, 0.5, 0.4215], ["N", 0.6667, 0.8333, 0.4215], ["N", 0.5, 0.0, 0.4215], ["N", 0.6667, 0.3333, 0.4215], ["N", 0.8333, 0.6667, 0.4215], ["N", 0.8333, 0.1667, 0.4215], ["Ga", 0.0, 0.5, 0.3795], ["Ga", 0.1667, 0.8333, 0.3795], ["Ga", 0.0, 0.0, 0.3795], ["Ga", 0.1667, 0.3333, 0.3795], ["Ga", 0.3333, 0.6667, 0.3795], ["Ga", 0.3333, 0.1667, 0.3795], ["Ga", 0.5, 0.5, 0.3795], ["Ga", 0.6667, 0.8333, 0.3795], ["Ga", 0.5, 0.0, 0.3795], ["Ga", 0.6667, 0.3333, 0.3795], ["Ga", 0.8333, 0.6667, 0.3795], ["Ga", 0.8333, 0.1667, 0.3795], ["N", 0.1667, 0.6667, 0.3657], ["N", 0.3333, 1.0, 0.3657], ["N", 0.1667, 0.1667, 0.3657], ["N", 0.3333, 0.5, 0.3657], ["N", 0.5, 0.8333, 0.3657], ["N", 0.5, 0.3333, 0.3657], ["N", 0.6667, 0.6667, 0.3657], ["N", 0.8333, 1.0, 0.3657], ["N", 0.6667, 0.1667, 0.3657], ["N", 0.8333, 0.5, 0.3657], ["N", 0.0, 0.8333, 0.3657], ["N", 1.0, 0.3333, 0.3657], ["H", 0.3333, 1.0, 0.3438], ["H", 0.1667, 0.1667, 0.3438], ["H", 0.3333, 0.5, 0.3438], ["H", 0.5, 0.8333, 0.3438], ["H", 0.6667, 0.6667, 0.3438], ["H", 0.6667, 0.1667, 0.3438], ["H", 0.8333, 0.5, 0.3438], ["H", 0.0, 0.8333, 0.3438], ["H", 1.0, 0.3333, 0.3438], ["Ga", 0.9975, 0.4972, 0.0056], ["Ga", 0.1724, 0.8328, 0.9988], ["Ga", 0.9948, 0.9959, 0.9987], ["Ga", 0.1645, 0.3342, 0.0001], ["Ga", 0.3358, 0.6668, 0.0015], ["Ga", 0.3301, 0.1649, 0.9972], ["Ga", 0.4995, 0.5006, 0.9983], ["Ga", 0.6678, 0.8306, 0.0009], ["Ga", 0.5053, 0.0062, 0.9959], ["Ga", 0.6664, 0.3297, 0.0004], ["Ga", 0.8338, 0.6639, 0.0035], ["Ga", 0.8312, 0.1647, 0.0018], ["N", 0.1687, 0.6651, 0.0142], ["N", 0.3365, 0.0015, 0.0123], ["N", 0.1624, 0.1645, 0.0123], ["N", 0.3334, 0.4995, 0.0139], ["N", 0.5022, 0.8365, 0.0127], ["N", 0.4995, 0.3335, 0.0118], ["N", 0.6655, 0.6646, 0.0146], ["N", 0.8301, 0.9973, 0.0143], ["N", 0.6659, 0.1663, 0.0144], ["N", 0.8296, 0.4943, 0.0166], ["N", 0.0054, 0.8333, 0.0131], ["N", 0.9986, 0.3306, 0.0162], ["Ga", 0.1678, 0.6676, 0.0562], ["Ga", 0.3348, 0.001, 0.0544], ["Ga", 0.1661, 0.1662, 0.0546], ["Ga", 0.3333, 0.4996, 0.0556], ["Ga", 0.5011, 0.8355, 0.0551], ["Ga", 0.4997, 0.3334, 0.0546], ["Ga", 0.6655, 0.666, 0.056], ["Ga", 0.8331, 0.9997, 0.0559], ["Ga", 0.6661, 0.1664, 0.0557], ["Ga", 0.8317, 0.4984, 0.0573], ["Ga", 0.002, 0.8344, 0.0553], ["Ga", 1.0, 0.3321, 0.0569], ["N", 0.0, 0.5, 0.0695], ["N", 0.1667, 0.8333, 0.0695], ["N", 0.0, 0.0, 0.0695], ["N", 0.1667, 0.3333, 0.0695], ["N", 0.3333, 0.6667, 0.0695], ["N", 0.3333, 0.1667, 0.0695], ["N", 0.5, 0.5, 0.0695], ["N", 0.6667, 0.8333, 0.0695], ["N", 0.5, 0.0, 0.0695], ["N", 0.6667, 0.3333, 0.0695], ["N", 0.8333, 0.6667, 0.0695], ["N", 0.8333, 0.1667, 0.0695], ["Ga", 0.0, 0.5, 0.1116], ["Ga", 0.1667, 0.8333, 0.1116], ["Ga", 0.0, 0.0, 0.1116], ["Ga", 0.1667, 0.3333, 0.1116], ["Ga", 0.3333, 0.6667, 0.1116], ["Ga", 0.3333, 0.1667, 0.1116], ["Ga", 0.5, 0.5, 0.1116], ["Ga", 0.6667, 0.8333, 0.1116], ["Ga", 0.5, 0.0, 0.1116], ["Ga", 0.6667, 0.3333, 0.1116], ["Ga", 0.8333, 0.6667, 0.1116], ["Ga", 0.8333, 0.1667, 0.1116], ["N", 0.1667, 0.6667, 0.1253], ["N", 0.3333, 1.0, 0.1253], ["N", 0.1667, 0.1667, 0.1253], ["N", 0.3333, 0.5, 0.1253], ["N", 0.5, 0.8333, 0.1253], ["N", 0.5, 0.3333, 0.1253], ["N", 0.6667, 0.6667, 0.1253], ["N", 0.8333, 1.0, 0.1253], ["N", 0.6667, 0.1667, 0.1253], ["N", 0.8333, 0.5, 0.1253], ["N", 0.0, 0.8333, 0.1253], ["N", 1.0, 0.3333, 0.1253], ["Ga", 0.1667, 0.6667, 0.1673], ["Ga", 0.3333, 1.0, 0.1673], ["Ga", 0.1667, 0.1667, 0.1673], ["Ga", 0.3333, 0.5, 0.1673], ["Ga", 0.5, 0.8333, 0.1673], ["Ga", 0.5, 0.3333, 0.1673], ["Ga", 0.6667, 0.6667, 0.1673], ["Ga", 0.8333, 1.0, 0.1673], ["Ga", 0.6667, 0.1667, 0.1673], ["Ga", 0.8333, 0.5, 0.1673], ["Ga", 0.0, 0.8333, 0.1673], ["Ga", 1.0, 0.3333, 0.1673], ["N", 0.0, 0.5, 0.1811], ["N", 0.1667, 0.8333, 0.1811], ["N", 0.0, 0.0, 0.1811], ["N", 0.1667, 0.3333, 0.1811], ["N", 0.3333, 0.6667, 0.1811], ["N", 0.3333, 0.1667, 0.1811], ["N", 0.5, 0.5, 0.1811], ["N", 0.6667, 0.8333, 0.1811], ["N", 0.5, 0.0, 0.1811], ["N", 0.6667, 0.3333, 0.1811], ["N", 0.8333, 0.6667, 0.1811], ["N", 0.8333, 0.1667, 0.1811], ["Ga", 0.0, 0.5, 0.2231], ["Ga", 0.1667, 0.8333, 0.2231], ["Ga", 0.0, 0.0, 0.2231], ["Ga", 0.1667, 0.3333, 0.2231], ["Ga", 0.3333, 0.6667, 0.2231], ["Ga", 0.3333, 0.1667, 0.2231], ["Ga", 0.5, 0.5, 0.2231], ["Ga", 0.6667, 0.8333, 0.2231], ["Ga", 0.5, 0.0, 0.2231], ["Ga", 0.6667, 0.3333, 0.2231], ["Ga", 0.8333, 0.6667, 0.2231], ["Ga", 0.8333, 0.1667, 0.2231], ["N", 0.1667, 0.6667, 0.2369], ["N", 0.3333, 1.0, 0.2369], ["N", 0.1667, 0.1667, 0.2369], ["N", 0.3333, 0.5, 0.2369], ["N", 0.5, 0.8333, 0.2369], ["N", 0.5, 0.3333, 0.2369], ["N", 0.6667, 0.6667, 0.2369], ["N", 0.8333, 1.0, 0.2369], ["N", 0.6667, 0.1667, 0.2369], ["N", 0.8333, 0.5, 0.2369], ["N", 0.0, 0.8333, 0.2369], ["N", 1.0, 0.3333, 0.2369], ["H", 0.3333, 1.0, 0.2588], ["H", 0.1667, 0.1667, 0.2588], ["H", 0.3333, 0.5, 0.2588], ["H", 0.5, 0.8333, 0.2588], ["H", 0.6667, 0.6667, 0.2588], ["H", 0.6667, 0.1667, 0.2588], ["H", 0.8333, 0.5, 0.2588], ["H", 0.0, 0.8333, 0.2588], ["H", 1.0, 0.3333, 0.2588], ["Si", 0.4188, 0.0818, 0.6692], ["O", 0.8013, 0.2796, 0.6798], ["O", 0.2751, 0.6491, 0.8712], ["O", 0.7951, 0.9075, 0.7441], ["Si", 0.2833, 0.7726, 0.6612], ["O", 0.4351, 0.9379, 0.8066], ["O", 0.7923, 0.6232, 0.8749], ["O", 0.1934, 0.4174, 0.8962], ["O", 0.8409, 0.7696, 0.9205], ["O", 0.5432, 0.0402, 0.9583], ["O", 0.47, 0.5748, 0.8153], ["Al", 0.0199, 0.5266, 0.764], ["O", 0.5021, 0.8681, 0.8579], ["O", 0.475, 0.5259, 0.9601], ["Si", 0.8116, 0.8751, 0.9391], ["O", 0.7599, 0.1886, 0.7861], ["Al", 0.8422, 0.1015, 0.8998], ["O", 0.9363, 0.2162, 0.6435], ["Si", 0.9321, 0.0908, 0.6659], ["O", 0.9173, 0.4425, 0.6359], ["O", 0.0668, 0.502, 0.7307], ["O", 0.9791, 0.4238, 0.793], ["O", 0.0225, 0.4946, 0.872], ["Al", 0.425, 0.5358, 0.735], ["O", 0.5154, 0.3779, 0.7984], ["Si", 0.8287, 0.4918, 0.9512], ["O", 0.444, 0.1401, 0.636], ["O", 0.9887, 0.0041, 0.6453], ["O", 0.2969, 0.9111, 0.7567], ["O", 0.2981, 0.2718, 0.9085], ["Si", 0.3953, 0.4249, 0.797], ["O", 0.6868, 0.6302, 0.7831], ["Si", 0.8229, 0.6734, 0.8424], ["O", 0.7548, 0.9543, 0.9201], ["Si", 0.5013, 0.6668, 0.9453], ["Si", 0.6798, 0.4868, 0.7939], ["O", 0.7391, 0.4137, 0.7719], ["O", 0.5329, 0.7154, 0.7381], ["O", 0.22, 0.6955, 0.691], ["Si", 0.092, 0.4791, 0.9015], ["O", 0.35, 0.8408, 0.9111], ["O", 0.7325, 0.4575, 0.699], ["O", 0.1892, 0.8181, 0.6425], ["Si", 0.6849, 0.5649, 0.7127], ["O", 0.7311, 0.7453, 0.8338], ["O", 0.0828, 0.4358, 0.6768], ["Si", 0.626, 0.6986, 0.8067], ["O", 0.0555, 0.7555, 0.8949], ["O", 0.981, 0.2073, 0.8153], ["O", 0.6574, 0.7863, 0.9598], ["Si", 0.8995, 0.8486, 0.734], ["O", 0.3114, 0.1704, 0.9595], ["Al", 0.618, 0.9306, 0.6603], ["O", 0.6308, 0.7887, 0.6426], ["O", 0.7237, 0.2512, 0.7321], ["Si", 0.1386, 0.8174, 0.8304], ["O", 0.1709, 0.4496, 0.8326], ["Si", 0.1385, 0.8554, 0.7693], ["Si", 0.2719, 0.7445, 0.9399], ["Si", 0.6584, 0.6555, 0.6533], ["O", 0.9885, 0.7892, 0.8403], ["O", 0.7142, 0.1802, 0.9004], ["O", 0.8178, 0.6137, 0.9665], ["O", 0.696, 0.3359, 0.9587], ["Si", 0.1609, 0.2573, 0.8938], ["O", 0.3013, 0.5168, 0.7096], ["Si", 0.6331, 0.8506, 0.756], ["O", 0.2075, 0.8085, 0.9612], ["O", 0.8046, 0.6842, 0.6395], ["O", 0.2781, 0.9109, 0.8536], ["O", 0.8544, 0.5309, 0.9183], ["Si", 0.1352, 0.2881, 0.83], ["O", 0.6672, 0.6576, 0.687], ["Si", 0.4501, 0.9807, 0.7723], ["O", 0.3785, 0.7047, 0.9593], ["Si", 0.6972, 0.2983, 0.7013], ["O", 0.2594, 0.2947, 0.811], ["O", 0.8543, 0.1924, 0.963], ["O", 0.4376, 0.9308, 0.6684], ["O", 0.8122, 0.6781, 0.7322], ["O", 0.7932, 0.0802, 0.8639], ["O", 0.9692, 0.8969, 0.7026], ["Al", 0.6136, 0.1758, 0.9331], ["O", 0.9323, 0.9516, 0.9623], ["Al", 0.1048, 0.0267, 0.6849], ["O", 0.1429, 0.2193, 0.8598], ["O", 0.496, 0.2123, 0.9178], ["Al", 0.2263, 0.8859, 0.8932], ["O", 0.4941, 0.6889, 0.912], ["O", 0.1402, 0.6729, 0.8268], ["O", 0.1738, 0.912, 0.8023], ["Si", 0.4502, 0.9588, 0.841], ["O", 0.3405, 0.6919, 0.6415], ["O", 0.0521, 0.6896, 0.7692], ["Si", 0.6831, 0.2477, 0.7656], ["O", 0.7759, 0.0068, 0.678], ["O", 0.2673, 0.0463, 0.6797], ["Al", 0.4299, 0.7599, 0.8871], ["Si", 0.1526, 0.5659, 0.8489], ["O", 0.6482, 0.0349, 0.6302], ["O", 0.0376, 0.9064, 0.755], ["Si", 0.9847, 0.3366, 0.9525], ["Si", 0.1717, 0.5364, 0.7041], ["O", 0.8096, 0.2911, 0.8389], ["O", 0.633, 0.8299, 0.7907], ["O", 0.5358, 0.4702, 0.7264], ["O", 0.3494, 0.4544, 0.7668], ["O", 0.5172, 0.1492, 0.7698], ["Si", 0.3382, 0.1684, 0.9253], ["O", 0.7792, 0.5373, 0.8222], ["O", 0.2339, 0.0181, 0.9117], ["O", 0.1356, 0.3708, 0.9632], ["O", 0.5563, 0.1164, 0.8515], ["O", 0.0648, 0.1619, 0.6867], ["Si", 0.7165, 0.1711, 0.8632], ["Si", 0.9382, 0.355, 0.6608], ["O", 0.9594, 0.4704, 0.9654], ["O", 0.1578, 0.6, 0.9258], ["O", 0.5273, 0.5138, 0.6405], ["O", 0.5589, 0.9489, 0.7546], ["Si", 0.8928, 0.6787, 0.9025], ["Si", 0.8846, 0.278, 0.8095], ["O", 0.9606, 0.3532, 0.9191], ["O", 0.014, 0.1511, 0.9082], ["O", 0.541, 0.1866, 0.6899]]}, "definitions": "The barrier for holes is the channel's valence edge less the insulator's, and that for electrons is the insulator's conduction edge less the channel's. By our own rule, the glass's valence edge passes over one filled level for every 20 anions, which in oxides usually puts it 0.2 to 0.7 eV under the highest, and with nitrogen can put it further. Its conduction edge passes over up to as many empty levels that are spread over fewer than ten atoms.", "run_times": ["r²SCAN and HSE06 on the channel's crystal (4 atoms): 11 s on 16 vCPUs (Intel Xeon).", "melt, quench and vibrations of the glass with PET-MAD, 6 runs (116 atoms): 2,184 to 2,346 s each on 4 vCPUs (AMD EPYC).", "r²SCAN relaxation of the glass in the DFT code, 6 runs (116 atoms): 107 to 225 s each on 16 vCPUs (AMD EPYC, Intel Xeon).", "levels of the glass in the DFT code, once with HSE06 and twice with dielectric-dependent PBE0, 6 runs (116 atoms): 189 to 423 s each on 16 vCPUs (AMD EPYC).", "melt and quench of the insulator on the channel with PET-MAD, 10 runs (293 atoms): 692 to 1,812 s each on 16 vCPUs (AMD EPYC, Intel Xeon).", "r²SCAN relaxation of the stack in the DFT code, 10 runs (383 atoms): 244 to 848 s each on 16 vCPUs (AMD EPYC, Intel Xeon)."]}